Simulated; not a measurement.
{"formula": "Pd3Sn", "space_group": "Pm-3m", "property": "relaxed structure and ground state", "method": {"name": "optB86b-vdW", "program": "VASP 6.6.1", "in_general": "The crystal is relaxed with density functional theory in VASP, a plane-wave PAW code, using optB86b-vdW, a nonlocal van der Waals functional, with spin. DFT starts from a learned potential's guess (PET-MAD or PET-OMat) where that lies near the starting structure, and from the starting structure too where the guess goes far. A few collinear magnetic orders are tried wherever a moment survives, and the relaxation keeps the starting symmetry unless such an order lowers it. All this is at 0 K, for perfectly ordered crystals, without zero-point energy, spin–orbit coupling or a Hubbard U. VASP gives the energies, forces and stresses, and our own optimiser moves the atoms and the cell, with the stress corrected for the finite cutoff."}, "structure": {"cell": {"a": 4.005}, "sites": [["Pd", "3c", 0, 0.5, 0.5], ["Sn", "1a", 0, 0, 0]], "relaxed_in": "optB86b-vdW", "starting_structure": "a measured one from the Crystallography Open Database", "before_relaxation": {"space_group": "Pm-3m", "cell": {"a": 3.967}, "sites": [["Pd", "3c", 0, 0.5, 0.5], ["Sn", "1a", 0, 0, 0]]}}, "values": {"volume_Å3_per_atom": 16.06, "density_g_per_cm3": 11.32, "formation_energy_eV_per_atom": -0.518, "band_gap_eV": 0.0, "magnetic_order": "none"}, "measured": ["Measured at an unlisted temperature: a = 3.967 Å (Shelton et al., The Canadian Mineralogist 19, 599, 1981; COD 9004160). The relaxed volume is 2.9% larger."], "notes_on_the_results": {"notes": ["Relaxed Pd₃Sn: space group Pm-3m, 4 atoms in the primitive cell, 16.06 Å³ per atom, 11.32 g/cm³", "Neighbours: Pd has 8 Pd at 2.83 Å and 4 Sn at 2.83 Å [cuboctahedron]. Sn has 12 Pd at 2.83 Å [cuboctahedron].", "Formation energy: −0.518 eV per atom, from fcc Pd (space group Fm-3m, ferromagnetic in optB86b-vdW, unlike the real metal) and white Sn (space group I4_1/amd; optB86b-vdW puts this form 23 meV per atom lower than grey Sn).", "Magnetism: no moments. No lower state came from starting with parallel spins.", "Band gap (optB86b-vdW): none, as the valence and conduction bands overlap, by at least 0.52 eV. The density of states at the Fermi level, averaged over about 0.1 eV, is 0.22 per eV per atom."]}, "run_times": {"this_calculation": ["VASP, optB86b-vdW single point, 3 runs (4 atoms, light settings): from 14 s (5×5×5 k-mesh, spin-polarised) to 28 s (500 k-points, spin-polarised) on 16 vCPUs (AMD EPYC), summing to 62 s.", "The learned potential PET-OMat, finite-difference Hessian to precondition DFT's relaxation, 2 runs (4 atoms): 6 to 8 s each on 4 vCPUs (AMD EPYC).", "VASP, optB86b-vdW relaxation, 2 runs (4 atoms, 3 steps): 44 s (500 k-points) and 2.5 min (13×13×13 k-mesh) on 16 vCPUs.", "VASP, optB86b-vdW single point with band energies (4 atoms, 686 k-points, bands at 353 k-points): 65 s on 16 vCPUs (AMD EPYC).", "Together these used 86 vCPU-minutes."]}}